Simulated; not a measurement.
{"material": "amorphous SiO₂/largely crystalline HfO₂ with an oxide layer of 50% Be and 50% Ga", "family": "dipole layers between amorphous silica and largely crystalline hafnia", "design": {"dopant": "Be", "codopant": "Ga", "share": 50}, "added_cations_1e14_per_cm2": {"Be": 3.63, "Ga": 3.63}, "method": "Learned potentials made this structure. NEP89 quenched the two films, and PET-MAD relaxed them, and then, with every mass set to 25 u, melted the middle of the stack at 5000 K, held it at 3200 K for 4.5 ps, cooled it to 1400 K in 9 ps and then to 100 K, and relaxed it. r²SCAN at 500 eV (PAW, Γ point, dipole correction) then relaxed it for up to 12 steps, towards 0.12 eV/Å. Atoms tagged 0 stayed where the potentials put them, and those tagged 2 moved as one body. The undoped stacks' and crystalline oxides' values were calculated beforehand in the DFT code, with the same PAW files. A threshold shift is the vacuum step of a blank, which is the same stack with a layer of HfO₂, less this stack's.", "check_against_measurements": "This method missed its check: for six elements, differences between mean shifts were 0.32 V off, where 0.25 was allowed and predicting no change gives 0.44. That supports a large change's direction, and not its size. The other quantities are unchecked. No measured shift was compared for Be. No measured shift was compared for Ga.", "limits": "There is no silicon channel, gate metal or fixed charge, and the layer was put at the interface by hand. The potentials have no explicit long-range electrostatics. PET-MAD's energies favour large dipoles more than r²SCAN's do, so it probably exaggerates differences between layers. The slab's free faces can set its gap. The melt's height is fixed by an assumed volume for each oxide, which the added thickness mostly repeats.", "note": "This is one small glass. Its step scatters from glass to glass by 0.6 to 1.2 V, depending on the layer, so only the mean of many is a prediction. A state's shares are as the DFT code divides it among the atoms, and another division would give other shares.", "zero_of_the_shifts": "The blank only adds HfO₂ to HfO₂, which should shift nothing, yet its vacuum step lies 0.26 ± 0.05 V from that of the stack with no layer, for an unknown cause. So the zero of these shifts is unsure by about that much, and those from the blank were mostly more negative than the measured ones.", "threshold_shift_of_all_cells_V": {"mean": 0.03, "standard_error": 0.076, "cells": 126, "mean_from_the_stack_with_no_layer": 0.293}, "r2SCAN": {"vacuum_step_hafnia_less_silica_eV": -2.86, "slab_gap_eV": 2.905, "highest_filled_state_shares": {"Si": 0.03, "O": 0.95, "Hf": 0.01, "Be": 0.02, "Ga": 0.0}, "lowest_empty_state_shares": {"Si": 0.0, "O": 0.4, "Hf": 0.59, "Be": 0.0, "Ga": 0.0}, "threshold_shift_V": 0.458, "largest_force_left_eV_per_angstrom": 0.073, "dopants": {"Be": {"effective_coordination_number": 3.12, "oxygen_bond_angstrom": 1.574, "share_of_its_oxygens_on_Si": 0.58, "share_of_its_oxygens_on_Hf": 0.5}, "Ga": {"effective_coordination_number": 3.88, "oxygen_bond_angstrom": 1.856, "share_of_its_oxygens_on_Si": 0.36, "share_of_its_oxygens_on_Hf": 0.64}}, "Si_O_Si_bridges": 43, "oxygens_on_one_Si": 11, "O_O_bonds": 0}, "structure_from_the_learned_potentials": {"cell_angstrom": [10.5, 10.5, 28.0], "elements": "Si O O O O O Si Si Si O O Si O O O O Si O Si O O Si Si O O O Si O O Si O O Si Si O Si O Si O O Si Si Si O O O O O Si O O O O O O O O O Si O O O Si O Si O Si O O O Si O Hf Hf Hf O O O O O O O O O O O O Hf Hf Hf O O Hf Hf Hf O Hf Hf O Hf Hf O O O O O Hf O O O Hf Hf O Hf O O O Hf O Hf O O O O O O O O Hf O O O O O O Hf Hf Hf O Hf O O O O Be Ga O O Ga O O O O O O Be Ga O Be Be Ga O", "tags": "111000101110100101011000000101000111100011001001010100101011011010010101222211222112211111121122212121211122111121112212211112222212212122211122111111111111111111", "positions_angstrom": [[8.314, 6.873, 12.408], [9.483, 5.099, 9.639], [3.88, 10.038, 9.813], [1.648, 9.165, 5.606], [3.771, 7.743, 5.228], [7.476, 1.032, 5.869], [4.654, 4.222, 12.678], [8.667, 5.42, 8.282], [3.762, 6.207, 14.447], [8.67, 1.312, 11.586], [8.686, 3.834, 13.404], [5.131, 8.196, 6.015], [1.204, 9.928, 15.871], [7.151, 5.95, 8.162], [3.136, 3.356, 7.172], [3.303, 7.763, 14.654], [9.757, 3.975, 6.26], [8.222, 5.468, 11.696], [4.71, 3.02, 7.144], [4.527, 3.58, 11.193], [1.641, 4.378, 9.326], [0.182, 9.459, 6.222], [2.316, 7.725, 5.925], [6.136, 0.165, 7.892], [9.752, 8.157, 5.885], [8.655, 4.036, 7.449], [6.038, 0.501, 6.332], [0.596, 1.364, 12.771], [9.465, 2.635, 5.455], [0.365, 4.633, 10.359], [4.958, 1.707, 6.206], [1.26, 6.576, 5.505], [10.224, 6.617, 6.07], [3.376, 8.763, 10.836], [6.188, 4.828, 12.914], [5.641, 2.872, 10.218], [7.972, 6.638, 14.044], [5.891, 5.716, 7.174], [1.317, 1.88, 8.473], [0.708, 3.971, 6.977], [5.476, 10.461, 9.411], [7.558, 3.995, 12.176], [0.189, 0.71, 8.632], [9.818, 6.382, 7.641], [7.028, 7.768, 12.025], [0.458, 9.828, 7.798], [9.933, 0.17, 5.506], [5.847, 1.247, 10.428], [9.016, 1.282, 6.223], [4.29, 3.164, 13.82], [6.062, 6.858, 6.0], [0.13, 0.556, 10.221], [9.345, 1.273, 7.843], [4.539, 5.926, 8.065], [3.636, 7.462, 9.911], [2.402, 7.455, 7.535], [9.674, 7.692, 12.032], [9.585, 5.311, 5.332], [10.223, 1.613, 11.449], [0.894, 5.85, 11.342], [4.741, 8.423, 7.586], [1.88, 8.439, 11.467], [0.786, 7.3, 12.097], [5.104, 2.772, 8.688], [6.142, 9.03, 11.702], [5.697, 9.625, 5.509], [1.774, 3.389, 8.042], [0.038, 3.188, 11.012], [5.662, 4.224, 6.574], [6.977, 4.515, 15.566], [3.788, 7.325, 8.342], [6.355, 9.304, 10.121], [4.312, 4.426, 22.332], [7.812, 9.679, 22.35], [6.062, 1.762, 21.235], [7.812, 0.647, 20.958], [2.501, 9.658, 18.369], [6.614, 10.332, 12.594], [6.064, 8.384, 22.719], [4.313, 3.173, 20.747], [7.816, 8.428, 20.765], [3.737, 5.569, 12.954], [6.289, 8.965, 14.773], [6.06, 5.574, 22.764], [6.059, 0.328, 22.771], [2.634, 1.848, 18.993], [5.968, 2.104, 18.908], [2.367, 5.72, 17.485], [4.347, 8.661, 18.672], [6.126, 5.891, 17.046], [6.111, 7.296, 19.098], [4.312, 0.646, 20.95], [7.777, 2.733, 14.756], [0.888, 3.052, 18.61], [4.312, 9.681, 22.347], [0.812, 0.647, 20.951], [0.812, 4.428, 22.337], [7.762, 3.117, 18.652], [4.315, 8.426, 20.763], [6.207, 0.714, 17.06], [7.811, 4.426, 22.335], [2.573, 7.141, 19.079], [2.562, 0.33, 22.768], [7.207, 4.887, 18.343], [6.445, 1.068, 15.048], [1.146, 7.339, 16.857], [2.564, 7.016, 21.244], [9.559, 3.134, 22.71], [2.499, 4.378, 19.05], [0.639, 1.424, 17.405], [4.132, 3.261, 18.652], [0.784, 8.377, 18.622], [9.565, 8.387, 22.72], [7.854, 8.522, 18.561], [7.798, 10.019, 16.954], [4.421, 4.936, 17.605], [7.813, 5.902, 20.952], [9.562, 1.765, 21.239], [0.787, 4.504, 17.296], [9.564, 7.018, 21.245], [2.564, 5.575, 22.765], [9.539, 8.915, 15.254], [1.877, 1.951, 15.145], [9.529, 7.329, 19.133], [5.989, 9.834, 18.638], [2.564, 3.135, 22.703], [0.808, 3.174, 20.753], [9.563, 0.33, 22.772], [2.562, 1.764, 21.233], [7.812, 3.175, 20.75], [5.346, 6.249, 14.966], [9.562, 5.575, 22.765], [0.814, 5.899, 20.951], [6.841, 2.484, 12.846], [0.813, 8.425, 20.763], [9.749, 0.178, 16.432], [0.812, 9.681, 22.346], [6.063, 7.017, 21.243], [6.061, 3.132, 22.704], [2.462, 0.7, 16.91], [4.546, 7.487, 17.071], [4.363, 10.178, 16.508], [4.314, 5.9, 20.946], [2.562, 8.387, 22.717], [7.247, 1.22, 11.996], [3.172, 3.214, 15.19], [9.549, 2.412, 19.165], [4.536, 8.807, 12.003], [7.912, 8.089, 15.203], [1.038, 7.197, 13.696], [7.743, 2.152, 16.923], [9.578, 1.62, 15.0], [7.548, 7.382, 16.871], [9.82, 9.685, 18.282], [3.904, 2.354, 16.781], [0.555, 1.714, 14.217], [0.855, 8.195, 15.18], [7.032, 3.602, 10.594], [6.668, 5.516, 14.326], [6.401, 10.385, 14.112], [4.666, 8.572, 15.555], [2.91, 5.156, 15.444]]}, "structure_after_r2SCAN": {"cell_angstrom": [10.5, 10.5, 28.0], "elements": "Si O O O O O Si Si Si O O Si O O O O Si O Si O O Si Si O O O Si O O Si O O Si Si O Si O Si O O Si Si Si O O O O O Si O O O O O O O O O Si O O O Si O Si O Si O O O Si O Hf Hf Hf O O O O O O O O O O O O Hf Hf Hf O O Hf Hf Hf O Hf Hf O Hf Hf O O O O O Hf O O O Hf Hf O Hf O O O Hf O Hf O O O O O O O O Hf O O O O O O Hf Hf Hf O Hf O O O O Be Ga O O Ga O O O O O O Be Ga O Be Be Ga O", "tags": "111000101110100101011000000101000111100011001001010100101011011010010101222211222112211111121122212121211122111121112212211112222212212122211122111111111111111111", "positions_angstrom": [[8.282, 6.72, 12.365], [9.478, 5.09, 9.636], [3.858, 9.974, 9.825], [1.648, 9.165, 5.606], [3.771, 7.743, 5.228], [7.476, 1.032, 5.869], [4.633, 4.032, 12.651], [8.667, 5.42, 8.282], [3.713, 5.983, 14.406], [8.651, 1.249, 11.551], [8.663, 3.63, 13.397], [5.131, 8.196, 6.015], [1.176, 9.667, 15.846], [7.151, 5.95, 8.162], [3.136, 3.356, 7.172], [3.242, 7.528, 14.632], [9.757, 3.975, 6.26], [8.239, 5.294, 11.709], [4.71, 3.02, 7.144], [4.508, 3.41, 11.173], [1.642, 4.35, 9.336], [0.182, 9.459, 6.222], [2.316, 7.725, 5.925], [6.136, 0.165, 7.892], [9.752, 8.157, 5.885], [8.655, 4.036, 7.449], [6.038, 0.501, 6.332], [0.572, 1.313, 12.744], [9.465, 2.635, 5.455], [0.349, 4.58, 10.336], [4.958, 1.707, 6.206], [1.26, 6.576, 5.505], [10.224, 6.617, 6.07], [3.346, 8.7, 10.844], [6.161, 4.657, 12.876], [5.645, 2.758, 10.196], [7.91, 6.459, 13.992], [5.891, 5.716, 7.174], [1.317, 1.88, 8.473], [0.708, 3.971, 6.977], [5.456, 10.371, 9.381], [7.546, 3.828, 12.157], [0.189, 0.71, 8.632], [9.818, 6.382, 7.641], [6.985, 7.584, 11.94], [0.458, 9.828, 7.798], [9.933, 0.17, 5.506], [5.856, 1.137, 10.404], [9.016, 1.282, 6.223], [4.276, 2.971, 13.796], [6.062, 6.858, 6.0], [0.133, 0.518, 10.212], [9.345, 1.273, 7.843], [4.539, 5.926, 8.065], [3.609, 7.413, 9.913], [2.402, 7.455, 7.535], [9.629, 7.581, 12.02], [9.585, 5.311, 5.332], [10.202, 1.567, 11.424], [0.889, 5.776, 11.322], [4.741, 8.423, 7.586], [1.85, 8.369, 11.488], [0.753, 7.208, 12.069], [5.104, 2.772, 8.688], [6.129, 8.878, 11.638], [5.697, 9.625, 5.509], [1.774, 3.389, 8.042], [0.002, 3.14, 10.987], [5.662, 4.224, 6.574], [6.923, 4.311, 15.506], [3.788, 7.325, 8.342], [6.318, 9.179, 10.061], [4.265, 4.131, 22.26], [7.765, 9.384, 22.278], [6.015, 1.467, 21.163], [7.765, 0.352, 20.886], [2.468, 9.381, 18.328], [6.652, 10.156, 12.538], [6.017, 8.089, 22.647], [4.266, 2.878, 20.675], [7.769, 8.133, 20.692], [3.691, 5.36, 12.916], [6.256, 8.767, 14.721], [6.013, 5.279, 22.692], [6.012, 0.033, 22.699], [2.598, 1.574, 18.931], [5.926, 1.834, 18.85], [2.332, 5.444, 17.428], [4.313, 8.395, 18.606], [6.091, 5.633, 16.99], [6.063, 7.008, 19.037], [4.265, 0.351, 20.878], [7.738, 2.518, 14.709], [0.844, 2.778, 18.536], [4.265, 9.386, 22.275], [0.765, 0.352, 20.878], [0.765, 4.133, 22.265], [7.713, 2.863, 18.586], [4.268, 8.131, 20.691], [6.175, 0.455, 16.99], [7.764, 4.131, 22.263], [2.517, 6.856, 19.023], [2.515, 0.036, 22.696], [7.243, 4.642, 18.246], [6.402, 0.842, 14.991], [1.105, 7.066, 16.81], [2.517, 6.721, 21.172], [9.512, 2.839, 22.638], [2.464, 4.094, 18.984], [0.611, 1.136, 17.369], [4.097, 2.987, 18.58], [0.746, 8.111, 18.553], [9.518, 8.092, 22.648], [7.822, 8.261, 18.493], [7.772, 9.778, 16.896], [4.408, 4.671, 17.571], [7.766, 5.607, 20.88], [9.514, 1.47, 21.167], [0.762, 4.219, 17.216], [9.517, 6.722, 21.173], [2.517, 5.28, 22.693], [9.512, 8.67, 15.226], [1.827, 1.71, 15.123], [9.49, 7.045, 19.07], [5.959, 9.558, 18.576], [2.516, 2.84, 22.63], [0.761, 2.879, 20.681], [9.516, 0.035, 22.7], [2.515, 1.468, 21.161], [7.765, 2.88, 20.678], [5.3, 6.054, 14.917], [9.515, 5.28, 22.693], [0.767, 5.604, 20.879], [6.793, 2.313, 12.822], [0.766, 8.13, 20.691], [9.721, -0.071, 16.379], [0.765, 9.386, 22.274], [6.016, 6.722, 21.171], [6.014, 2.838, 22.632], [2.439, 0.434, 16.863], [4.495, 7.227, 17.014], [4.329, 9.911, 16.467], [4.267, 5.604, 20.874], [2.515, 8.092, 22.645], [7.228, 1.077, 11.941], [3.123, 2.968, 15.132], [9.499, 2.14, 19.092], [4.527, 8.704, 11.994], [7.872, 7.882, 15.161], [0.991, 6.999, 13.656], [7.675, 1.924, 16.859], [9.544, 1.383, 14.978], [7.49, 7.155, 16.812], [9.772, 9.407, 18.236], [3.871, 2.092, 16.72], [0.501, 1.538, 14.204], [0.83, 7.949, 15.15], [7.034, 3.477, 10.583], [6.631, 5.333, 14.274], [6.371, 10.172, 14.042], [4.643, 8.312, 15.491], [2.885, 4.919, 15.404]]}, "run_times": ["melt and quench of 2 cells with the learned potential PET-MAD, 64 runs (162 atoms): 2,162 to 5,181 s each on 4 vCPUs (AMD EPYC, Intel Xeon).", "r²SCAN relaxation, 127 runs (162 atoms): 99 to 544 s each on 16 vCPUs (AMD EPYC, Intel Xeon).", "HSE06 single point, 4 runs (162 atoms): 390 to 727 s each on 16 vCPUs (AMD EPYC, Intel Xeon)."]}